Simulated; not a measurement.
{"formula": "HgZnBr4", "space_group": "I4_1/a", "property": "spin–orbit splittings at the band edges", "method": {"name": "r²SCAN with spin–orbit coupling", "program": "dft", "known_error": "In our tests on 11 semiconductors with no atom heavier than tellurium, r²SCAN's split-off energies were typically 5% under the measured ones (in Carrier and Wei, arXiv:cond-mat/0403409), while its gaps are usually too narrow, and its spin splittings have had only one test against measurement (Sakano et al., arXiv:1205.3005)."}, "notes": ["The bands, and so the gap, were made self-consistent with spin–orbit coupling, with no atom moved.", "The crystal has an inversion, which with time reversal keeps every level twofold, so no band's spins are split.", "The remaining notes are on the crystal's structure and ground state.", "The gap of a halide in r²SCAN+rVV10 is typically 25 to 35% too narrow, by our tests.", "With spin–orbit coupling a gap in r²SCAN+rVV10 is usually too narrow, so it needn't be nearer the real one than the gap without."], "caution": "Some of these results are doubtful; see the notes after them.", "values": {"r²SCAN_gap_without_the_coupling_eV": 2.3, "r²SCAN_gap_with_the_coupling_eV": 2.16, "valence_top_at": "Γ", "conduction_bottom_at": "Γ", "valence_spin_splitting_meV": 0, "valence_spin_splitting_coefficient_α_eV_Å": 0, "conduction_spin_splitting_meV": 0, "conduction_spin_splitting_coefficient_α_eV_Å": 0}, "structure": {"origin_choice": 2, "cell": {"a": 5.678, "c": 22.62}, "sites": [["Hg", "4a", 0, 0.25, 0.125], ["Zn", "4b", 0, 0.25, 0.625], ["Br", "16f", 0.2278, 0.0135, 0.6929]], "relaxed_in": "r²SCAN+rVV10", "starting_structure": "a calculated one from the Alexandria database"}, "ground_state": {"method": "r²SCAN+rVV10", "program": "dft", "energy_above_hull_meV_per_atom": 21, "magnetic_order": "none"}, "notes_on_the_results": {"notes": ["Without the coupling, the valence edge at Γ has three levels within 208 meV. With it, the second pair of levels there lies 108 meV lower than the first, and the third 500 meV lower. The closest fit to one threefold level has a split-off energy of 406 meV. That doesn't count as a value, since without the coupling another level lies only 280 meV beyond them, and may be among those pairs.", "Without the coupling, the conduction edge isn't a threefold level that lies clear of the other bands, so it gets no split-off energy."]}, "run_times": {"this_property": ["r²SCAN single point, 2 runs (12 atoms): 7 s (25 k-points) and 11 s (100 k-points) on 4 vCPUs (Intel Xeon).", "r²SCAN single point with band energies, 2 runs (12 atoms, 25 k-points): 6 s (bands at 3 k-points) and 16 s (bands at 43 k-points) on 4 vCPUs (Intel Xeon).", "r²SCAN+SOC single point with band energies (12 atoms, 25 k-points, with a search for the band edges over many further k-points): 16 s on 16 vCPUs (Intel Xeon).", "Together these used 6.9 vCPU-minutes."]}}